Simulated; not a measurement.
{"formula": "KSH", "space_group": "P2_1/m", "property": "quasiparticle band gap", "method": {"name": "G₀W₀ from r²SCAN, without phonons or spin–orbit coupling", "program": "dft", "known_error": "In our tests on 44 semiconductors without heavy atoms, none an oxide, G₀W₀ from r²SCAN missed the measured band gap by 0.15 eV on average, and was more often too wide."}, "notes": ["Excitons absorb light below this gap: by some tens of meV in a covalent semiconductor, by up to several tenths of an eV in an oxide, and by 1 to 4 eV where molecular ions or separate groups, such as NO₂⁻ or VO₄³⁻, hold them.", "The DFT code gives the quasiparticle levels, and our own scripts extrapolate them in plane waves and k-points and interpolate them onto a denser mesh of k-points."], "values": {"band_gap_eV": 5.95, "gap_type": "direct", "valence_top_at": "Γ", "conduction_bottom_at": "Γ", "least_direct_gap_eV": 5.95, "numerical_error_eV": 0.06, "quasiparticle_weight_at_valence_top": 0.79, "quasiparticle_weight_at_conduction_bottom": 0.85, "gap_between_the_same_states_in_r²SCAN_eV": 3.88, "gap_between_the_same_states_with_bare_exchange_eV": 10.7}, "structure": {"cell": {"a": 4.363, "b": 4.921, "c": 6.588, "beta": 100.96}, "sites": [["K", "2e", 0.2351, 0.25, 0.2622], ["H", "2e", 0.5276, 0.25, 0.8962], ["S", "2e", 0.2578, 0.25, 0.7578]], "relaxed_in": "r²SCAN", "starting_structure": "a calculated one from the Materials Project"}, "ground_state": {"method": "r²SCAN", "program": "dft", "energy_above_hull_meV_per_atom": 0, "band_gap_eV": 3.88, "magnetic_order": "none"}, "notes_on_the_results": {"notes": ["On 54 k-points, with the screening and the empty bands cut off at 100 eV, G₀W₀'s gap is an unconverged 5.76 eV. Extrapolating the mesh, from 32 and 54 points, changes that by −0.01 eV. Extrapolating the basis, by runs with harder PAW files and cutoffs of up to 260 eV on a coarser mesh, and by a remainder that is fitted to higher cutoffs in small cells, changes it by +0.20 eV. The numerical error is about ±0.06 eV, mostly from the basis."]}, "run_times": {"this_property": ["G₀W₀@r²SCAN quasiparticle energies with their ground state, 6 runs (6 atoms): from 6 s (4 k-points, 331 bands, 100 eV screening cutoff) to 40 s (4 k-points, 1,338 bands, 260 eV screening cutoff) on 4 vCPUs, summing to 1.8 min.", "r²SCAN single point with band energies (6 atoms, 72 k-points, bands at 25 k-points): 5 s on 4 vCPUs (AMD EPYC).", "Together these used 7.5 vCPU-minutes."]}}